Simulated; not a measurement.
{"formula": "TiO", "space_group": "C2/m", "property": "pair of antisites", "of": {"defect": "O and Ti on each other's sites", "ends_as": "another defect, in which an exchanged atom lies far from the site that it was given", "charge": 0}, "method": {"name": "r²SCAN+U (U = 1.4 eV on Ti) supercell, relaxed in a fixed cell", "program": "dft", "known_error": "It wasn't checked against measurement; in our tests larger cells changed it by up to 0.52 eV, and may change it by more where the two atoms aren't neighbours or leave their sites."}, "notes": ["Those differ slightly, which adds to the error of any difference between the runs, and can by itself fail a check.", "Two nearby atoms of unlike elements, from among O and Ti, were exchanged in an antiferromagnetic supercell of 100 atoms that repeats every 9.5 Å, and all atoms were relaxed in the fixed cell.", "This functional tends to spread electrons and holes that may really be localised, with a distortion and a deep level, and no starting structure was made to localise a single one.", "Only the neutral defect was calculated, though in a crystal with a gap a charged one may cost less.", "An element's sites are numbered in the order in which the structure lists them.", "The remaining notes are on the crystal's structure and ground state.", "A real form can lie above another if it is made at high pressure or temperature. DFT can also misrank two forms, as r²SCAN puts rutile above anatase, and hcp Co above bcc.", "r²SCAN+U can choose the wrong magnetic order, or give one to a crystal that really has none.", "A U can give moments to a compound with one d electron that really has none, as it does the metal SrVO₃, and VO₂, whose ions really pair."], "caution": "Some of these results are doubtful; see the notes after them.", "structure": {"cell": {"a": 9.487, "b": 4.188, "c": 5.884, "beta": 107.88}, "sites": [["Ti", "2a", 0, 0, 0], ["Ti", "4i", 0.3375, 0, 0.6697], ["Ti", "4i", 0.3565, 0, 0.1693], ["O", "2d", 0, 0.5, 0.5], ["O", "4i", 0.1753, 0, 0.3234], ["O", "4i", 0.1778, 0, 0.8497]], "relaxed_in": "r²SCAN+U (U = 1.4 eV on Ti)", "starting_structure": "a measured one from the Crystallography Open Database"}, "values": {"energy_to_exchange_two_nearby_atoms_eV": 2.06}, "ground_state": {"method": "r²SCAN+U", "program": "dft", "energy_above_hull_meV_per_atom": 19, "magnetic_order": "antiferromagnetic"}, "notes_on_the_results": {"notes": ["The cheapest pair that stays exchanged is O2–Ti3 (3.56 Å), whose exchange takes 2.06 eV.", "The exchanged Ti ends 2.0 Å and the exchanged O ends 1.9 Å from the site that it was given, so the energy is that of what the swap turns into, and not of a plain pair of antisites. The distances that shorten by 0.4 Å or more, to under 3.6 Å, are 2 O–Ti from 3.05 to 2.05 Å, 1 O–Ti from 3.83 to 2.07 Å, 3 O–Ti from 2.81 to 2.12 Å, 1 Ti–Ti from 3.56 to 2.96 Å, 1 O–Ti from 3.19 to 2.09 Å, 1 O–Ti from 2.89 to 2.14 Å and 15 more, which may include new bonds. In all, 1 O and 1 Ti move by 1.9 to 2.0 Å.", "The exchanged atoms' moments: Ti −0.8 μB, against −0.7 on its own site. Each is counted in a sphere whose size follows the atom's shortest bond, so part of a change can come from that. It has a net moment of 0.29 μB. This cell's electrons don't divide between the spins in whole numbers, as a lone defect's would, so its moment is unsure. The crystal's gap in r²SCAN+U is 0.08 eV, and the swap leaves 1.0 electrons in the conduction band or near it, and 0.3 holes in the valence band or near it. Electrons or holes crowd the band of so small a cell, and an estimate of that, 0.02 eV, has been taken off the energy. Even so, the swap's energy can lie 0.5 eV from a lone one's.", "With a U, electrons can settle in several states. Those beside the swap weren't fully searched, and no start moved an electron between atoms, so a lower state may have been missed.", "A learned potential (PET-OMat) gave DFT its first guesses, and found no other low minimum by pushing the atoms around this pair, leaving aside any in which it goes back. Also relaxed: O2–Ti3 (3.73 Å), 0.06 eV higher; O2–Ti2 (4.61 Å), 0.08 eV higher; another O2–Ti2 (4.61 Å), 0.08 eV higher; O2–Ti2 (4.78 Å), 0.21 eV higher; O3–Ti2 (3.72 Å), 0.28 eV higher; O2–Ti2 (4.56 Å), 0.30 eV higher; O2–Ti2 (4.70 Å), 0.34 eV higher; O2–Ti2 (4.68 Å), 0.43 eV higher; O3–Ti2 (3.67 Å), 0.46 eV higher; O2–Ti3 (3.51 Å), 0.48 eV higher; O1–Ti3 (4.64 Å), 0.50 eV higher; O1–Ti2 (3.70 Å), 0.51 eV higher; and 10 more. The calculation didn't finish for O1–Ti2 (2.08 Å) and O3–Ti1 (2.13 Å), which might be lower. O2–Ti3 (2.18 Å), O2–Ti2 (2.14 Å), O3–Ti3 (2.11 Å), O3–Ti2 (2.10 Å) and O1–Ti3 (2.00 Å) don't count, since on relaxing one of the two atoms goes back to its own site. But the exchange of O2–Ti3 (2.18 Å) then leaves another defect, with an atom of O 2.8 Å from the nearest O site. That takes only about 1.1 eV, on the relaxation's k-points and with no further check, so the crystal may disorder more easily than its swap suggests. Further pairs were relaxed only with that potential, which puts O1–Ti3 (4.81 Å), O3–Ti3 (4.69 Å), O3–Ti1 (3.58 Å) and 2 more higher, though it can misrank them. The relaxation kept any symmetry that the pair has, which may be all that stops its atoms from going back.", "The remaining notes are on the crystal's structure and ground state.", "Another structure of this formula, one from the Materials Project in space group P-62m, lies 6 meV per atom below the crystal.", "The lowest calculated mixture of competing phases rests on the fitted energy of Ti, with which that metal's compounds are usually off by 0.1 eV for each of its atoms, and seldom by over 0.3. Alloys and other metal-rich compounds of Ti are left out in r²SCAN+U, and one of them might lower the mixture."]}, "run_times": {"this_property": ["The learned potential PET-OMat, relaxations of a supercell with an antisite pair, 2 runs (100 atoms): 77 s (10 defect positions) and 2.5 min (24 defect positions) on 16 vCPUs.", "r²SCAN+U relaxation in a fixed cell, 29 runs (100 atoms, 20 k-points, spin-polarised): from 7.5 min (5 steps) to 88 min (56 steps) on 16 vCPUs (AMD EPYC), summing to 12 h.", "r²SCAN+U single point, with its SCF unconverged, 2 runs (100 atoms, 20 k-points, spin-polarised): 46 to 63 min each on 16 vCPUs (AMD EPYC).", "r²SCAN+U single point, 2 runs (100 atoms, 20 k-points, spin-polarised): 67 to 72 min each on 32 vCPUs (Intel Xeon).", "r²SCAN+U single point (100 atoms, 20 k-points, spin-polarised): 21 min on 16 vCPUs (AMD EPYC).", "r²SCAN+U single point, 26 runs (spin-polarised): from 12 s (20 atoms, 100 k-points) to 30 min (100 atoms, 20 k-points) on 16 vCPUs (AMD EPYC), summing to 3.9 h.", "r²SCAN+U single point, 4 runs (100 atoms, 144 k-points, spin-polarised): 12 to 70 min each on 32 vCPUs, summing to 2.3 h.", "r²SCAN+U relaxation in a fixed cell, with its SCF unconverged, 2 runs (100 atoms, 20 k-points, spin-polarised): 39 min and 2.6 h (10 steps) on 16 vCPUs (AMD EPYC).", "r²SCAN+U relaxation in a fixed cell, unfinished, 2 runs (100 atoms, 20 k-points, spin-polarised): 5.0 h each on 32 vCPUs (AMD EPYC).", "Together these used 816 vCPU-hours.", "Its runs, timed or not, include those on the perfect crystal."]}}